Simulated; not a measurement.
{"formula": "LiAc2CoO6", "space_group": "I4/mmm", "property": "electric field gradients and quadrupole couplings", "method": {"name": "r²SCAN+U (U = 2.3 eV on Co)", "program": "dft", "known_error": "In our tests on 74 crystals, none a known magnet or with a U, 83 quadrupole couplings lay typically 10% from the measured ones, but small ones can be far off, and in four salts with nearly degenerate d orbitals Fe's Mössbauer splittings were mostly 1.6 to 3 times too large."}, "notes": ["The gradients are for atoms at rest. Vzz is the tensor's principal value of largest size. A coupling is the size of eQVzz/h, for the isotope's tabulated quadrupole moment Q (Stone, IAEA, INDC(NDS)-0833, 2021). A site's number counts its element's sites in the structure's order.", "We haven't compared a gradient at Ac with measurement, so the known error doesn't cover it.", "The gradients are those of the magnetic state, whose order, uneven filling of the orbitals or slight distortion can give a site a gradient or an asymmetry that the structure's symmetry forbids. Where it makes a site's atoms differ, the largest is given. An NQR line leaves out the hyperfine field of that order, which would split it.", "The values leave out spin–orbit coupling.", "The remaining notes are on the crystal's structure and ground state.", "In our tests on oxides, the gap in r²SCAN with a U missed measured ones by 0.5 eV on average, and was about as often too wide as too narrow.", "With spin–orbit coupling a gap in r²SCAN+U is usually too narrow, so it needn't be nearer the real one than the gap without.", "r²SCAN+U can choose the wrong magnetic order, or give one to a crystal that really has none.", "With a U, an order of the d orbitals can distort a crystal far more than it really does."], "caution": "The crystal's structure or ground state is in some doubt; see the notes after the results.", "structure": {"cell": {"a": 5.483, "c": 7.832}, "sites": [["Li", "2a", 0, 0, 0], ["Co", "2b", 0, 0, 0.5], ["Ac", "4d", 0, 0.5, 0.25], ["O", "4e", 0, 0, 0.2611], ["O", "8h", 0.2625, 0.2625, 0]], "relaxed_in": "r²SCAN+U (U = 2.3 eV on Co)", "starting_structure": "a calculated one from the Alexandria database"}, "values": {"sites": {"Li": {"Vzz_1e21_V_per_m2": 0.02, "asymmetry": 0.18, "isotope": "7Li", "quadrupole_coupling_size_MHz": 0.02, "highest_NQR_line_MHz": 0.01}, "Co": {"Vzz_1e21_V_per_m2": 16.6, "asymmetry": 0.26, "isotope": "59Co", "quadrupole_coupling_size_MHz": 169, "highest_NQR_line_MHz": 35.9}, "Ac": {"Vzz_1e21_V_per_m2": -6.06, "asymmetry": 0.19}, "O1": {"Vzz_1e21_V_per_m2": 10.4, "asymmetry": 0.26, "Vzz_axis": "along c (along its bonds to Co and Li)", "isotope": "17O", "quadrupole_coupling_size_MHz": 6.42, "highest_NQR_line_MHz": 1.9}, "O2": {"Vzz_1e21_V_per_m2": 9.88, "asymmetry": 0.13, "Vzz_axis": "at right angles to c (along its bonds to Co and Li)", "isotope": "17O", "quadrupole_coupling_size_MHz": 6.11, "highest_NQR_line_MHz": 1.83}}}, "ground_state": {"method": "r²SCAN+U", "program": "dft", "energy_above_hull_meV_per_atom": 0, "magnetic_order": "antiferromagnetic"}, "notes_on_the_results": {"notes": ["By Löwdin's projections, O1's p orbital along the axis of Vzz holds 1.49 electrons, and the two across it 1.70 each on average; O2's p orbital along the axis of Vzz holds 1.49 electrons, and the two across it 1.69 each on average. These counts move charge from anions to cations, so they compare only between sites with like neighbours, and to about 0.03 electron. In our tests such counts followed large changes of a gradient, but not always those of about 10%.", "The remaining notes are on the crystal's structure and ground state.", "The crystal's structure is within 0.1 Å of space group Fm-3m.", "The crystal's relaxation began in space group Fm-3m with 10 atoms in the primitive cell, and didn't keep that symmetry.", "The electrons with a U may settle in several states, and this is the lowest that a search found in this cell."]}, "run_times": {"this_property": ["r²SCAN+U single point with electric field gradients (20 atoms, 200 k-points, spin-polarised): 44 s on 16 vCPUs (AMD EPYC).", "r²SCAN+U single point (20 atoms, 200 k-points, spin-polarised): 89 s on 16 vCPUs (Intel Xeon).", "Together these used 35 vCPU-minutes."]}}